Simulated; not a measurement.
{"film": "amorphous In–Hf oxide (In:Hf = 5:1)", "defect": "a proton", "series": "Protons in whole cells of amorphous oxides, from film to film", "method": "Plane-wave PAW DFT in our DFT code, at the one k-point (¼, ¼, ¼) and at the film's own fixed lattice. r²SCAN found the structures, with the middle of a smooth cutoff at 330 eV in the searches and then at 540 eV. HSE06, DD-PBE0 and HISS are single points at those structures, at 510 eV. DD-PBE0 has 1/ε∞ = 0.243 of exact exchange, by the film's calculated ε∞, and HISS is a double range-separated hybrid. An even number of electrons was relaxed without spin, and then tested for a lower magnetic state in r²SCAN, but not in the hybrids. \"HSE06, relaxed\" has each structure converged again in HSE06. The search alone was at the k-point (½, ½, ½). A site is named by the metals about its O in the perfect film. The proton was relaxed from three starts on every O, and from more on the lower ones, with no anneal of the film. The hydride was relaxed in holes throughout the cell, and again about the lowest. A minimum or a hop wasn't kept if its atoms that move over 0.5 Å are 20 or more, and form a chain across the cell, and so join their own images. A glass can relax for good when it's disturbed. So at low or limiting minima the defect was undone and the film relaxed, and any gain of over 0.05 eV was added back there, and at each minimum that is nearer to that film than to the first. That test can miss a gain, so a low site may still owe some of its depth to one. It can also find a gain that a form hadn't taken, which puts that form too high. At −1, H was also searched throughout the cell as a hydroxyl beside two electrons that metals trap, mostly by drawing two metals together as the O between them made way, or by making room for a lone pair on any Sn, Sb or Ge. That search was at (¼, ¼, ¼), and passed over any form whose undoing left the glass itself lower. Each such form has its own correction for images. It had no hops, so how fast it arises is unknown. The table's energies are r²SCAN single points at 540 eV on the search's structures. An O's lowest minimum may also be one that the search for hops came upon, and the low sites were searched hardest. The cell's lowest were relaxed again at 540 eV. A formation energy has the Fermi level at the same method's conduction edge, with the atoms at rest, counts O from ½O₂ and H from ½H₂, and has Kumagai and Oba's correction for a charge's images, as the mean over the cell's converged structures at that charge. The level is the Fermi level at which the lowest forms that were found at the two charges tie, wherever they lie in the cell. It's counted from that edge, so one in the gap is negative. Lengths, charges and harmonic wavenumbers are r²SCAN's. A metal counts as bonded to O and to H within 2.65 and 2.45 Å for In and 2.75 and 2.45 Å for Hf. A bond to O is broken or made if it passes that by 0.15 Å on both sides.", "film's_making": "The film is modelled by 6 cubic and periodic cells of 155 atoms, with no surface and no hydrogen of their own. They're fully oxidised (In at +3, Hf at +4), so no cation dopes them, and they have no carriers. A learned potential cooled each from a melt, at 30 K/ps from 1,900 to 700 K, at no pressure. Its cations began mixed at random, and cells so small can't show whether they would separate. 5 more of this film's cells were dropped for beginning to crystallise. r²SCAN relaxed the cells to zero pressure, though a cube keeps a shear stress, mostly of 1 to 2 GPa, and aged them: it put a vacancy (neutral, and +2) or a proton at each O, or a hydride beside each metal atom, relaxed, undid that and relaxed again, and kept forms that were over 0.04 eV lower with no O–O or metal–metal bond. A wider search can still find lower ones. A sputtered or ALD film isn't made so, and its structure may differ.", "known_errors": "The following tests are of the same methods in amorphous In–Ga–Zn oxides, and not in this film. In six cells of different compositions, r²SCAN's search for the proton went on with more starts at every O and about 70% more hops, which lowered the lowest site in one, by 0.06 eV. An anneal by a learned potential, of 32 ps at up to 900 K, then led to a deeper site in two, by 0.12 and 0.18 eV (9 and 15% of the long-range barrier), or in all six, by up to 0.5, if changes that span the cell count. None of those cells was of lowered density. Some of a site's depth in a hybrid may be a gain of the film's that r²SCAN lacks. The remaining tests were of defects at single sites in such films. Forms in five compositions were relaxed again in cells eight times as large, in r²SCAN at the lower cutoff and with no new search. Some bare vacancies then gave their electrons to the band, and fell by 0.4 to 1.5 eV (30% of r²SCAN's gap or more), so the small cell can hold forms that a film wouldn't. They were all three neutral ones whose filled level lay within 0.3 eV of the conduction edge, three of 13 from there to 0.7, and seven of nine at +1 within 0.6, but none of 13 deeper forms. With electrons kept at the defect, 39 levels moved by 0.05 eV (root mean square; 4% of that gap), and 81 formation energies by 0.06, but 20 others, in which more than five atoms move over 0.5 Å, by 0.18 (15%). At the same structures, 16 r²SCAN levels differed in VASP by 0.04 eV, and 40 formation energies by 0.07 (root mean squares; 3 and 5% of the gap). From each method's conduction edge, 29 levels lay on average 0.57 eV higher in r²SCAN than in the RPA with G₀W₀'s edge, and 0.40 higher in HSE06 (19 and 14% of G₀W₀'s gap). DD-PBE0's and HISS's differed from the RPA's by 2 and 5% of it (root mean squares), though their gaps are 17% wider. Those tests were made before the hydroxyl was searched at −1. With about twice the starts its energy stayed within 0.05 eV at 17 of 24 sites, fell at six, by up to 0.3 eV (about 25% of r²SCAN's gap), and rose at one, by 0.4. A site then also starts from the whole cell's other minima, which lowered about one in eight, by a median of 0.3 eV and up to 1.2. Others may be missed by as much. In cells eight times as large, 20 forms with two electrons trapped beside one H were relaxed again too. Five of the nine whose filled level lay over r²SCAN's conduction edge or within 0.3 eV of it gave them to the band, but none of 11 deeper ones. With their electrons kept, their levels moved by 0.05 eV (root mean square; 3% of r²SCAN's gap). With the hydroxyl, 13 r²SCAN levels differed in VASP by 0.02 eV (2% of the gap), and 11 lay on average 0.57 eV over the RPA's, HSE06's 0.36 over, DD-PBE0's 0.04 under and HISS's 0.06 over (19, 12, 1 and 2% of G₀W₀'s gap). The correction for images puts its whole charge at the H, which by a model of two point charges lowers its level by about 0.02 eV.", "lab_check": "Nothing that this method gives for defects in this film has been checked against measurements. Against six measured amorphous oxides with Sn or Mg, HSE06's gaps were on average 31% too narrow, and HISS's and DD-PBE0's 12 and 15% off (root mean squares). What follows is of the same method in oxides of In, Ga and Zn alone. We found no measured thermodynamic level or formation energy of this defect in an amorphous film, so those and their trends with composition are unchecked. r²SCAN and HSE06 make H a shallow donor in crystalline ZnO, In₂O₃ and β-Ga₂O₃, as H or muonium is observed to be, while DD-PBE0 and HISS put its (+1/−1) level 0.3 eV under β-Ga₂O₃'s conduction edge. In dense amorphous InGaZnO₄ each method makes the lowest H⁺ stabler than the lowest H⁻ up to the conduction edge, in all eight cells, and in HSE06 no neutral atom was stable at any of 58 sites, as measured carriers and muons imply. A hydroxyl beside two trapped electrons, which was searched after that check, is stabler than the cell's lowest H⁺ at the edge in one of them in DD-PBE0 and HISS, and in none in r²SCAN or HSE06. With no bar set, H⁻'s filled level there (at the 50 or so sites where it stood out from the valence band) was on average 27% shallower in HSE06 than a measured state that grows with H but may be OH's, and 3 to 6% deeper in HISS and DD-PBE0. Five of hydrogen's harmonic wavenumbers in crystalline ZnO and In₂O₃ were 5.3% from measured ones in r²SCAN (root mean square, with the stretches' anharmonicity taken out), which just misses our bar of 5%. HSE06's gap of amorphous InGaZnO₄ is 21% under measured ones, and DD-PBE0's and HISS's are 8 to 9% over.", "cell": {"name": "cell 1", "atoms": "In50 Hf10 O95", "side_Å": 12.64, "film's_density_g/cm³": 7.47, "defects_per_cm³": "5e+20"}, "table_in_r²SCAN": {"columns": "the O and its metals; and at its lowest minimum, H's distances to that O and to the next in Å, the furthest move of an atom of the film in Å, and the energy. Energies are in eV, over the table's lowest.", "rows": ["60 In3 1.014 1.57 0.5 0.40", "61 In3Hf 0.970 2.27 1.1 0.75", "62 In4 1.037 1.53 1.1 1.23", "63 In3 0.978 1.96 0.6 1.06", "64 In3Hf 0.991 1.66 1.2 1.39", "65 In4 0.999 1.70 1.0 0.94", "66 In3Hf 0.981 1.95 0.8 0.92", "67 In3 1.040 1.50 0.8 0.60", "68 In4 0.976 1.91 0.7 0.62", "69 In3 1.067 1.40 0.3 0.40", "70 In2Hf2 0.972 2.10 0.5 1.23", "71 In2Hf 0.972 2.27 0.5 1.34", "72 In3Hf 0.986 1.69 0.9 0.94", "73 In2Hf 0.978 2.03 0.5 1.12", "74 In4 1.018 1.66 0.7 0.81", "75 In4 0.996 1.65 0.5 0.84", "76 In3 1.016 1.51 0.6 0.63", "77 In3Hf 1.007 1.64 0.4 1.32", "78 In2Hf 0.971 2.12 0.2 0.89", "79 In4 0.983 1.92 1.4 0.56", "80 In4 0.969 2.27 1.6 0.81", "81 InHf2 0.983 1.98 1.2 0.88", "82 In3Hf 0.980 1.77 0.3 1.59", "83 In3Hf 1.032 1.53 0.6 1.42", "84 In4 1.020 1.53 0.7 1.42", "85 In3Hf 0.972 2.51 0.3 1.45", "86 In3Hf 1.032 1.49 0.7 1.06", "87 In4 0.968 2.20 0.6 0.70", "88 In3 0.981 2.02 0.3 0.66", "89 In4 0.978 2.06 0.4 1.57", "90 In3Hf 1.004 1.67 0.5 1.21", "91 In4 0.997 1.66 0.5 1.34", "92 In4 0.993 1.74 0.5 1.13", "93 In3Hf 1.009 1.52 1.5 0.95", "94 In4 0.975 2.37 1.1 1.61", "95 In2Hf 0.978 2.13 0.5 1.04", "96 In2Hf2 0.983 1.74 0.6 1.20", "97 In3Hf 1.014 1.61 1.0 0.98", "98 In3Hf 1.001 1.72 0.7 0.96", "99 InHf2 0.999 1.55 0.2 1.41", "100 In3Hf 0.994 1.65 0.4 1.71", "102 In3Hf 0.984 1.87 0.6 1.04", "103 InHf2 0.998 1.77 0.4 0.85", "104 In2Hf2 0.977 1.94 0.4 1.12", "105 In3 0.972 2.30 0.5 0.41", "106 In3 0.971 2.30 0.5 0.65", "107 In3Hf 1.035 1.46 0.8 1.51", "109 In3Hf 0.978 1.99 0.5 1.35", "110 InHf2 0.983 2.06 0.3 0.91", "111 In2Hf 0.982 1.94 0.3 0.68", "113 In3Hf 0.977 1.86 0.8 0.99", "114 In4 0.968 2.42 0.6 1.37", "115 In3Hf 0.982 2.13 0.5 1.28", "116 In4 1.026 1.50 0.6 0.71", "118 In4 0.972 2.16 0.6 0.62", "119 In2Hf 0.978 1.92 0.4 1.39", "120 In2Hf 1.017 1.63 0.3 0.83", "121 In3 0.977 2.14 0.5 0.97", "122 In4 0.985 1.98 0.5 0.85", "123 In4 1.054 1.40 0.5 0.69", "124 In3 1.004 1.57 0.2 0.00", "125 In4 0.987 1.92 0.9 1.28", "126 In3Hf 0.973 2.28 0.7 1.28", "127 In4 0.982 1.75 0.3 1.53", "128 In4 1.054 1.45 0.5 1.06", "129 In3Hf 0.987 1.67 0.6 1.08", "130 In3 0.971 2.21 1.0 0.68", "131 In2Hf 0.995 1.62 0.2 0.69", "132 In4 0.988 1.89 0.5 1.08", "135 In4 0.984 1.81 0.4 1.59", "136 In4 0.981 1.95 0.4 1.13", "137 InHf2 0.990 1.64 1.3 0.79", "138 In3 1.007 1.67 0.8 0.60", "140 InHf2 0.972 2.12 0.8 1.06", "141 In2Hf 0.986 1.77 0.6 0.71", "142 In3Hf 0.994 1.76 0.6 1.05", "143 In2Hf 1.007 1.72 0.5 0.97", "144 In3 1.028 1.57 0.8 0.68", "145 In3Hf 0.970 2.24 1.4 1.43", "146 In2Hf 0.992 1.80 0.6 0.98", "147 In3Hf 1.007 1.64 0.7 0.52", "148 In2Hf 0.983 1.82 0.3 0.70", "149 In2Hf2 0.996 1.65 0.3 1.50", "150 In4 0.983 1.83 0.9 0.84", "151 In3 0.967 2.33 0.2 0.45", "152 In3Hf 1.021 1.46 0.5 0.76", "153 In2Hf 0.973 1.95 0.3 0.60", "154 In3 1.022 1.58 0.6 1.05"], "mean_eV": 1.0, "standard_deviation_eV": 0.33, "mean_by_metals_eV": {"In3": "0.65 at 16 sites", "In2Hf": "0.93 at 14 sites", "InHf2": "0.98 at 6 sites", "In4": "1.05 at 25 sites", "In3Hf": "1.14 at 29 sites", "In2Hf2": "1.26 at 4 sites"}}, "O_on_which_no_minimum_was_kept": {"In3": 1}, "cell's_gap_eV": {"r²SCAN": 1.62, "HSE06": 2.54, "DD-PBE0": 3.18, "HISS": 3.42, "HSE06, relaxed": 2.63}, "lowest_at_charge_+1": [{"site": "O 124 (In3)", "its_metals_in_the_perfect_film_(and_how_many_O_each_has)": "In at 2.07 Å (6 O), In at 2.10 Å (5 O), In at 2.17 Å (6 O)", "hydrogen_is": "a hydroxyl", "hydrogen": [{"nearest_O_Å": 1.005, "next_O_Å": 1.57, "between_those_O_Å": 2.56, "nearest_O's_metals": "In at 2.15 Å (6 O), In at 2.22 Å (5 O), In at 2.31 Å (6 O)", "Bader_charge_e": 0.63}], "H's_wavenumbers_cm⁻¹": [2888, 1135, 1089], "film's_change": {"furthest_move": "O by 0.24 Å"}, "atoms_within_3.5_Å_xyz": "H 0.00 0.00 0.00; O 0.08 -0.57 -0.82; O 0.08 1.05 1.16; O -2.04 1.31 -1.05; In 2.28 -1.24 -0.72; Hf -1.89 1.72 0.96; In -0.76 0.45 -2.60; In 1.78 2.12 0.29; In -0.89 -2.49 -0.97; O 2.19 -1.26 1.42; O 2.64 0.81 -1.09; In 1.25 0.10 2.74; O -2.96 0.02 1.63", "formation_energy_eV": {"r²SCAN": -1.25, "HSE06": -1.14, "DD-PBE0": -0.85, "HISS": -0.84, "HSE06, relaxed": -1.1}}], "lowest_H⁻_at_charge_−1,_from_155_starts": [{"hydrogen_is": "H on metal", "hydrogen": [{"nearest_O_Å": 2.55, "its_metals": "In at 1.97 Å (5 O), In at 2.03 Å (5 O)", "Bader_charge_e": -0.49}], "H's_wavenumbers_cm⁻¹": [1101, 1017, 697], "film's_change": {"furthest_move": "In by 0.63 Å", "move_over_0.5_Å": "1 In", "bonds_broken": "1 In–O", "bonds_made": "1 In–O"}, "atoms_within_3.5_Å_xyz": "H 0.00 0.00 0.00; In -0.29 1.44 -1.32; In 0.83 0.85 1.65; O -0.05 2.47 0.62; O 2.32 -1.29 -0.41; O 1.40 0.72 -2.31; O -0.81 -0.04 2.76; O -1.56 0.04 -2.54; O -0.20 -2.41 -1.79; O -2.88 0.94 0.42; Hf 1.52 -1.47 -2.24; O 2.48 1.74 0.60; O 1.97 -0.76 2.47; In -2.68 -0.60 1.78"}, {"hydrogen_is": "H on metal", "hydrogen": [{"nearest_O_Å": 2.33, "its_metals": "In at 1.71 Å (5 O), In at 2.31 Å (6 O), In at 2.37 Å (5 O)", "Bader_charge_e": -0.39}], "H's_wavenumbers_cm⁻¹": [1883, 755, 532], "film's_change": {"furthest_move": "O by 0.96 Å", "move_over_0.5_Å": "2 O", "bonds_broken": "1 In–O", "bonds_made": "1 In–O and 1 Hf–O"}, "atoms_within_3.5_Å_xyz": "H 0.00 0.00 0.00; In 1.49 -0.44 0.72; In -1.57 1.18 -1.22; O -2.08 -0.78 -0.70; In -1.73 -0.94 1.32; O 0.07 0.61 -2.41; O -1.32 1.14 1.86; O -0.14 2.65 -0.37; O 0.12 -0.99 2.52; O 1.44 -1.95 -1.29; O 1.92 1.34 1.96; O 3.11 0.07 -0.60; In 0.26 2.75 1.66; In 2.08 1.18 -2.25; In 0.50 -1.28 -3.14; O -0.22 -3.19 1.28"}], "methods_agree_on_its_sign": true, "lowest_hydroxyls_beside_two_trapped_electrons_at_charge_−1,_from_253_starts": [{"hydrogen_is": "a hydroxyl", "hydrogen": [{"nearest_O_Å": 0.969, "next_O_Å": 2.11, "between_those_O_Å": 2.73, "nearest_O's_metals": "Hf at 2.28 Å (6 O), In at 2.43 Å (6 O), In at 2.57 Å (6 O)", "Bader_charge_e": 0.56}], "trapped_electrons": {"of_the_highest_filled_level": "In with 3 O has 25% (and gains 0.70 e), In with 6 O has 16% (and gains 0.42 e)", "closest_of_those_metals": "In–In at 2.87 Å, against 3.27 in the perfect film"}, "H's_wavenumbers_cm⁻¹": [3690, 865, 700], "film's_change": {"furthest_move": "O by 2.17 Å", "move_over_0.5_Å": "2 O, 1 Hf and 1 In", "bonds_broken": "1 In–O", "bonds_made": "2 In–O and 1 Hf–O"}, "formation_energy_eV": {"r²SCAN": 0.4, "HSE06": 0.19, "DD-PBE0": -0.1, "HISS": -0.05, "HSE06, relaxed": 0.07}, "notes": ["Converging it again in HSE06 moved an atom by 0.9 Å, to another structure, whose energy is the one given."]}], "that_level_with_the_lower_of_H⁻_and_a_hydroxyl_beside_two_trapped_electrons_eV": {"r²SCAN": 0.82, "HSE06": 0.67, "DD-PBE0": 0.38, "HISS": 0.4, "HSE06, relaxed": 0.59}, "methods_agree_on_that_one's_sign": true, "notes": ["The defect was undone at 45 minima of charge +1, and the film gained under 0.05 eV at each."], "run_times": ["rough r²SCAN relaxations of a search, in our DFT code, 145 runs (155 to 156 atoms): 83 to 3,042 s each on 4 vCPUs (AMD EPYC, Intel Xeon).", "r²SCAN single points at the search's sites, with the search for lower states, in our DFT code, 4 runs (156 atoms): 112 to 175 s each on one H100.", "r²SCAN relaxation and single point, in our DFT code, 5 runs (155 to 156 atoms): 267 to 468 s each on 8 vCPUs (AMD EPYC, Intel Xeon).", "single points in HSE06, DD-PBE0, HISS, with the search for lower states, in our DFT code, 12 runs (155 to 156 atoms): 43 to 71 s each on one H100.", "HSE06 relaxation and single point, in our DFT code, 5 runs (155 to 156 atoms): 23 to 28 s each on one H100.", "single points in r²SCAN, HSE06, DD-PBE0, HISS, with the search for lower states, in our DFT code (155 atoms): 121 s on one H100.", "single points in HSE06, with the search for lower states, in our DFT code (155 atoms): 41 s on one H100.", "the whole cell's rough r²SCAN force constants, by finite differences, in our DFT code, 8 runs (156 atoms): 123 to 151 s each on one H100.", "r²SCAN saddle search and single point, in our DFT code, 7 runs (156 atoms): 282 to 897 s each on 8 vCPUs (AMD EPYC, Intel Xeon).", "HSE06 saddle search and single point, in our DFT code, 7 runs (156 atoms): 32 to 42 s each on one H100.", "the molecule H₂ in each method, in our DFT code (2 atoms): 69 s on one H200.", "r²SCAN force constants by finite differences, in our DFT code, 4 runs (156 atoms): 165 to 602 s each on 8 vCPUs (AMD EPYC, Intel Xeon)."]}